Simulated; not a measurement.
{"formula": "U2SnN2", "space_group": "I4/mmm", "property": "plasma frequency and Fermi velocity", "method": {"name": "r²SCAN", "program": "The DFT code and BoltzTraP2 26.3.1", "known_error": "In our tests on 28 metals, its plasma frequencies missed the measured ones by 13% in the median and were mostly too high, most of all in the magnets Fe and FeSn, at 1.7 and 2.6 times the measured."}, "notes": ["BoltzTraP2 interpolated the bands from 525 irreducible k-points. The sums over the Fermi surface are at 300 K, without spin–orbit coupling. The plasma frequency is Drude's, unscreened. All electrons are taken to have one mean free path λ, which isn't calculated. Correlations that make electrons heavier are left out.", "In reality an actinide's 5f bands are much changed by spin–orbit coupling and by correlation, which are left out, so these figures are only a rough guide wherever those bands reach the Fermi level.", "These are the figures of the magnetic order that is given, and can change much with that order.", "The remaining notes are on the crystal's structure and ground state.", "A partly filled 5f shell has several states in r²SCAN, and a calculation can end in one that is up to 0.1 eV per atom above the lowest, with another gap and another ranking of the magnetic orders. In our tests, r²SCAN's volumes for metals with moments on uranium ran from 4% too small to 7% too large. In our tests against measurement, r²SCAN bound U₂N₃ too strongly, by 0.12 to 0.15 eV per atom, though it had UN's formation energy right.", "DFT can miss strong correlation in the 5f bands of uranium, so the real states at the Fermi level may be quite different.", "r²SCAN can give a metal moments that are too large, or that the real one lacks, and can choose the wrong order."], "caution": "The crystal's structure or ground state is in some doubt; see the notes after the results.", "structure": {"cell": {"a": 3.888, "c": 12.788}, "sites": [["U", "4e", 0, 0, 0.3388], ["Sn", "2a", 0, 0, 0], ["N", "4d", 0, 0.5, 0.25]], "relaxed_in": "r²SCAN", "starting_structure": "a calculated one, made by putting other elements into a structure from the Materials Project or the Crystallography Open Database and relaxing it with the learned potential PET-OMat"}, "values": {"plasma_frequency_eV": 2.95, "rms_fermi_velocity_1e5_m_per_s": 2.71, "resistivity_times_mean_free_path_1e-16_ohm_m2": 23.3, "lowest_plasma_frequency_eV": 1.09, "highest_plasma_frequency_eV": 3.53, "resistivity_times_mean_free_path_along_best_axis_1e-16_ohm_m2": 17.6, "resistivity_times_mean_free_path_along_worst_axis_1e-16_ohm_m2": 66.4, "spin_polarisation_of_current_percent": -58}, "ground_state": {"method": "r²SCAN", "program": "dft", "energy_above_hull_meV_per_atom": 0, "magnetic_order": "ferromagnetic", "kind_of_order_is_decided_in_this_method": false}, "notes_on_the_results": {"notes": ["The plasma frequency is 3.53 eV in the ab plane and 1.09 along c, with a root mean square of 2.95.", "The resistivity times λ is 17.6 × 10⁻¹⁶ Ω m² in the ab plane and 66.4 along c, with a harmonic mean of 23.3.", "The mean plasma frequency is 1.35 eV for the majority spin and 2.62 eV for the minority spin, which add in squares. In these sums the two spins have 0.78 and 0.10 states per eV and atom, with root-mean-square velocities of 1.32 and 7.13 × 10⁵ m/s. With one relaxation time, the current's spin polarisation is 58%, in favour of the minority spin.", "The remaining notes are on the crystal's structure and ground state.", "The ground state's moments on uranium are the spins alone, without the orbital moments that spin–orbit coupling brings. The real moments on uranium, and their order, may be quite different, and in many such metals they vanish.", "The magnetic order is undecided, since the lowest states are too close to rank with confidence."]}, "run_times": {"this_property": ["r²SCAN single point with band energies (5 atoms, 972 k-points, bands at 87 k-points, spin-polarised): 36 s on 4 vCPUs (Intel Xeon).", "r²SCAN single point with band energies, 4 runs (5 atoms, 972 k-points, spin-polarised): from 6 s (bands at 210 k-points) to 19 s (bands at 320 k-points) on 16 vCPUs, summing to 45 s.", "BoltzTraP2, band interpolation and Boltzmann transport, 3 runs (5 atoms, 10 bands): from 15 s (525 irreducible k-points) to 23 s (87 irreducible k-points) on 4 vCPUs (AMD EPYC), summing to 55 s.", "Together these used 18 vCPU-minutes."]}}